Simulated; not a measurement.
{"formula": "GaTe", "space_group": "C2/m", "property": "the gap in a hybrid that is tuned to an exact condition in this crystal", "method": {"name": "an optimally tuned hybrid, starting from the crystal as relaxed in r²SCAN+rVV10", "program": "Our DFT code; Quantum ESPRESSO 7.5 and the patched development version 8.0dev_s227 for the tuning; Wannier90 4.0.3", "run_in": "an optimally tuned hybrid with spin–orbit coupling", "in_general": "It is a PBE-based variant of Wing et al.'s hybrid (arXiv:2012.03278). Exact exchange has a share 1/ε∞ at long range. At short range it is tuned until removing an electron from a valence Wannier function costs its level's depth. Elements beyond Ni bring spin–orbit coupling. On 16 simple solids' measured cells, ours missed measured gaps by 0.13 eV on average, 0.4 at worst, allowing for omitted zero-point motion. Quantum ESPRESSO gives the energies, Wannier90 the function, pydefect the images' term and our DFT code the bands. Our own scripts find the share and the function's level and spread, and take spin–orbit coupling and off-mesh edges from a simpler hybrid.", "caveats": ["With r²SCAN's permittivity in place of a hybrid's, this version's gaps lay 0.1 eV under the published method's on average in 16 solids, and 0.3 eV under at most."]}, "notes": ["The crystal as relaxed in r²SCAN+rVV10 was calculated, with no atom moved, in a hybrid based on PBE whose share of exact exchange changes smoothly with the distance between electrons, from one value to another, and is half-way at 1.3 Å. That distance, set by a range parameter of 0.2 per bohr, is held fixed. Quantum ESPRESSO and Wannier90 tuned the share, and our DFT code gave the bands.", "The share at short range was tuned on a Wannier function of the topmost isolated valence bands (3.5 per formula unit). Of the functions nearest to Te, which make up 78% of the levels near the valence top, it had the highest mean level in a first trial. Its centre is 0.39 Å from Te, and its spread is 3.46 Å²."], "structure": {"cell": {"a": 17.595, "b": 4.084, "c": 10.542, "beta": 105.27}, "sites": [["Ga", "4i", 0.0629, 0, 0.0825], ["Ga", "4i", 0.2604, 0, 0.6987], ["Ga", "4i", 0.3623, 0, 0.5829], ["Te", "4i", 0.0409, 0, 0.3254], ["Te", "4i", 0.3395, 0, 0.3248], ["Te", "4i", 0.345, 0, 0.9481]], "relaxed_in": "r²SCAN+rVV10", "starting_structure": "a measured one from the Crystallography Open Database"}, "values": {"band_gap_by_the_optimally_tuned_hybrid_in_eV": 1.83, "excess_of_the_least_direct_gap_over_the_band_gap_by_the_optimally_tuned_hybrid_in_eV": 0.01, "tuned_share_of_exact_exchange_at_short_range_in_%": 29.3, "spread_of_the_Wannier_function_that_it's_tuned_on_in_Å²": 3.46}, "notes_on_the_results": {"notes": ["At long range the share is 11.5%, the inverse of the electronic permittivity, which by perturbation theory in r²SCAN is 8.66, the mean of the principal values 7.32, 9.27 and 9.39.", "In exact theory, taking an electron out of the highest filled level costs just that level's depth. A solid's bands are too spread out to show whether a hybrid obeys this, so it is asked of the function. In a cell of 36 atoms, with 0.23 eV added for the hole's periodic images, taking the electron out cost 0.06 eV more than the depth at a share of 25%, and within 0.01 eV of the depth at a share of 29%. A straight line through those gives the tuned share, 29.3%. An error of a tenth in the images' term would move that by 1.7 points.", "Band gap in the tuned hybrid, with spin–orbit coupling: 1.83 eV, indirect, from the zone-boundary point k = (1, 0, −0.5) to a point near k = (0.95, 0, −0.29). At their nearest, the two edges' k-points lie 0.12 Å⁻¹ apart. The least direct gap is 1.84 eV, at the zone-boundary point k = (1, 0, −0.5). Without the coupling the band gap is 1.90 eV. The change that the coupling makes was found on a coarser k-mesh. Here k is in the reciprocal axes of the conventional cell."]}, "run_times": {"this_calculation": ["Our DFT code, r²SCAN DFPT permittivity and Born charges with their ground state (12 atoms, 60 k-points, 576-point k-mesh for the field's response in a reduced basis): 11 min on 16 vCPUs (Intel Xeon).", "pydefect, image-charge correction: 2 s on 4 vCPUs (AMD EPYC).", "Our DFT code, PBE-based global hybrid single point with band energies (12 atoms, 60 k-points, bands at 6 k-points): 1.8 min on 32 vCPUs (AMD EPYC).", "Our DFT code, PBE-based global hybrid single point with band energies (12 atoms, 15 k-points, bands at 8 k-points): 2.5 min on 16 vCPUs (AMD EPYC).", "Our DFT code, range-separated hybrid single point (12 atoms, 60 k-points): 1.9 min on 32 vCPUs (AMD EPYC).", "Our DFT code, range-separated hybrid single point (12 atoms, 15 k-points): 39 s on 16 vCPUs (AMD EPYC).", "Our DFT code, r²SCAN+SOC single point with band energies (12 atoms, 25 k-points, with a search for the band edges over many further k-points): 17 min on 16 vCPUs (Intel Xeon).", "Our DFT code, PBE-based global hybrid+SOC single point with band energies (12 atoms, 15 k-points, bands at 2 k-points): 6.8 min on 32 vCPUs (AMD EPYC)."]}}